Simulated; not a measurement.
{"material": "amorphous Al₅₆Hf₄₄ oxynitride with 26% N", "family": "amorphous high-κ oxides", "design": {"base": "Hf", "second": "Al", "second_percent": 56, "third": null, "third_percent": 0, "fourth": null, "fourth_percent": 0, "nitrogen": 26}, "nominal_atomic_percent": {"Al": 22.2, "Hf": 17.45, "N": 15.69, "O": 44.66}, "method": "One cell of this glass, which learned potentials quenched from the melt and DFT then relaxed. One cell's values scatter about the glass's. Springs kept the hot anions from pairing. So fast a quench leaves more disorder than a real glass has, and the composition may really crystallise or unmix. VASP then calculated the cells in r²SCAN+rVV10 at one k-point, without spin. A cell counts as relaxed if no force is over 0.15 eV/Å. A learned potential proposes how the ions follow a strain or a field, and directions in which it slides are pinned. That can leave one cell's modulus a fifth too high. The moduli are Voigt's averages, an upper bound. Neighbours are counted within 1.32 times the cation's usual distance to its three nearest anions, and their means are over the cations. The mean bond length averages each kind of bond's median. The formation energy is from the elements' crystals and molecules, whose runs had their own cutoff and k-meshes, with no correction. The electrons' responses are plain r²SCAN's. The spectrum is of independent electrons on a finer mesh, with the empty bands raised by HSE06's shift. Tauc's line is fitted where α is 30,000 to 200,000 per cm, and no gap is given where it ends well below the cells' lowest transitions. The index is at 633 nm, from ε∞ in a finite field, with that spectrum's dispersion.", "check_against_measurements": {"summary": "Against measurements on dense films and bulk glasses of oxides and oxynitrides, this method's mean error, and its root-mean-square error in a change, were: density 1% low and 5% (45 cases); Young's modulus 18% low and 21% (29 cases); index 1% high and 3% (34 cases); dielectric constant κ 3% low and 37% (76 cases); Tauc gap 13% low and 23% (31 cases, and 1 with no value). Over amorphous materials of all sorts, they were 1% high and 2% for 50 bond lengths, and 1% high and 13% for 53 coordination numbers. No formation energy or thermal conductivity was compared.", "properties": {"density": {"bar": "met", "least_change_taken_as_resolved": "12%"}, "Young's modulus": {"bar": "missed, with an error in a change of 21% (23% among films), against a bar of 11% and 64% for predicting no change", "least_change_taken_as_resolved": "26%"}, "refractive index": {"bar": "missed, with an error in a change of 4.1% among films, against a bar of 3.5% and 19% for predicting no change", "least_change_taken_as_resolved": "7%"}, "dielectric constant κ": {"bar": "missed, with an error in a change of 37% (45% among films), against a bar of 15% and 90% for predicting no change", "least_change_taken_as_resolved": "57%"}, "Tauc gap": {"bar": "missed, with an error in a change of 23%, against a bar of 9% and 39% for predicting no change", "least_change_taken_as_resolved": "26%"}, "mean bond length": {"bar": "missed, with an error in a change of 2.7% among films, against a bar of 2% and 22% for predicting no change", "least_change_taken_as_resolved": "4%"}, "mean coordination number": {"bar": "missed, with an error in a change of 13% (15% among films), against a bar of 10% and 69% for predicting no change", "least_change_taken_as_resolved": "17%"}}}, "atoms_in_the_cell": {"Al": 23, "Hf": 17, "N": 15, "O": 46}, "density_g_per_cm3": 6.391, "youngs_modulus_gpa": 165.234, "mean_coordination": 5.1, "mean_bond_length_angstrom": 1.978, "formation_energy_ev_per_atom": -2.898, "bulk_modulus_gpa": 141.375, "shear_modulus_gpa": 63.298, "failures": [], "structure_from_the_learned_potential": {"cubic_cell_side_angstrom": 10.642, "positions_angstrom": {"Al": [[3.241, 4.467, 1.208], [2.316, 1.571, 9.233], [9.075, 2.571, 5.721], [5.553, 6.976, 3.947], [8.46, 2.192, 9.132], [8.796, 4.783, 7.293], [0.88, 4.279, 5.239], [6.663, 2.28, 2.295], [0.288, 2.802, 0.288], [0.454, 4.152, 8.184], [9.369, 0.894, 1.447], [5.199, 8.45, 6.7], [8.953, 10.561, 6.462], [5.309, 2.889, 10.331], [7.129, 5.774, 2.027], [4.867, 9.215, 10.462], [3.752, 0.839, 1.461], [0.091, 7.785, 8.848], [2.653, 7.354, 0.251], [4.275, 0.796, 7.803], [3.575, 4.176, 9.044], [7.562, 4.725, 4.983], [1.168, 9.954, 0.306]], "Hf": [[9.571, 4.127, 2.501], [10.107, 7.984, 1.849], [1.643, 2.691, 2.916], [5.76, 6.239, 9.437], [7.958, 7.599, 6.882], [5.769, 3.164, 7.348], [0.578, 8.251, 5.289], [2.489, 9.061, 8.105], [6.133, 0.609, 5.443], [2.283, 6.077, 3.335], [9.04, 5.647, 10.103], [3.656, 9.591, 3.913], [6.785, 9.441, 2.091], [3.463, 5.697, 6.666], [6.908, 10.073, 8.574], [1.597, 0.958, 5.853], [4.11, 2.97, 4.381]], "N": [[4.517, 4.58, 10.604], [3.397, 4.279, 2.999], [2.017, 2.798, 5.044], [4.007, 2.359, 9.017], [6.107, 1.02, 7.598], [10.451, 2.191, 2.142], [10.312, 3.875, 6.513], [2.379, 0.565, 7.679], [3.141, 1.083, 3.162], [1.843, 9.747, 4.973], [0.647, 4.557, 3.422], [4.432, 9.842, 8.824], [3.769, 7.485, 3.83], [4.913, 5.024, 8.059], [7.519, 3.607, 6.495]], "O": [[6.527, 5.446, 3.756], [1.805, 5.847, 5.431], [6.643, 9.522, 10.613], [5.214, 1.921, 1.159], [0.985, 2.736, 9.252], [6.101, 7.393, 5.592], [4.646, 4.467, 5.612], [6.283, 7.441, 2.356], [0.834, 9.542, 9.297], [9.211, 3.78, 8.817], [4.473, 9.851, 1.436], [1.776, 8.576, 1.183], [2.234, 4.662, 7.985], [2.372, 0.649, 0.182], [10.322, 10.063, 1.233], [8.554, 8.862, 2.605], [8.569, 5.982, 5.831], [6.791, 2.863, 9.383], [8.078, 1.058, 5.366], [7.742, 5.925, 8.347], [8.589, 0.623, 8.202], [3.687, 7.622, 7.074], [7.125, 5.938, 0.215], [10.38, 5.875, 8.491], [9.441, 1.718, 10.514], [2.005, 7.383, 9.306], [0.586, 7.401, 3.417], [4.425, 7.502, 10.489], [8.682, 3.551, 4.223], [9.429, 8.969, 5.696], [4.498, 9.864, 5.851], [2.057, 3.162, 0.91], [2.327, 5.99, 1.255], [7.394, 3.833, 1.846], [7.674, 0.829, 1.976], [0.922, 8.029, 7.194], [8.923, 6.112, 2.065], [10.034, 7.361, 10.557], [5.801, 9.992, 3.753], [7.173, 9.577, 6.554], [5.945, 2.154, 3.911], [9.028, 8.419, 8.304], [10.307, 1.102, 6.14], [6.221, 7.963, 8.161], [10.192, 4.39, 0.494], [4.491, 1.882, 6.119]]}}, "structure_relaxed_by_dft": {"cubic_cell_side_angstrom": 10.613, "positions_angstrom": {"Al": [[3.26, 4.462, 1.189], [2.315, 1.593, 9.207], [9.069, 2.541, 5.719], [5.551, 6.96, 3.983], [8.459, 2.198, 9.084], [8.775, 4.779, 7.286], [0.874, 4.291, 5.244], [6.628, 2.265, 2.29], [0.288, 2.799, 0.298], [0.459, 4.164, 8.17], [9.329, 0.9, 1.448], [5.131, 8.451, 6.808], [8.985, 10.497, 6.357], [5.297, 2.872, 10.313], [7.091, 5.763, 2.03], [4.861, 9.191, 10.353], [3.716, 0.807, 1.49], [0.054, 7.79, 8.858], [2.657, 7.362, 0.224], [4.29, 0.754, 7.797], [3.567, 4.17, 9.002], [7.525, 4.661, 4.986], [1.151, 9.942, 0.28]], "Hf": [[9.527, 4.13, 2.507], [10.05, 7.985, 1.833], [1.65, 2.696, 2.908], [5.743, 6.219, 9.405], [7.919, 7.578, 6.805], [5.762, 3.129, 7.355], [0.604, 8.093, 5.289], [2.385, 9.081, 7.971], [6.146, 0.579, 5.441], [2.266, 6.052, 3.283], [8.999, 5.618, 10.09], [3.636, 9.51, 3.981], [6.718, 9.42, 2.069], [3.465, 5.682, 6.604], [7.113, 9.994, 8.558], [1.666, 0.963, 5.787], [4.122, 2.98, 4.387]], "N": [[4.529, 4.571, 10.554], [3.4, 4.268, 2.979], [2.065, 2.859, 5.048], [4.018, 2.353, 8.991], [6.13, 0.958, 7.626], [10.422, 2.206, 2.135], [10.288, 3.844, 6.512], [2.361, 0.625, 7.639], [3.07, 1.02, 3.211], [1.889, 9.606, 5.146], [0.642, 4.558, 3.429], [4.31, 9.74, 8.735], [3.757, 7.429, 3.881], [4.887, 5.017, 8.013], [7.516, 3.557, 6.502]], "O": [[6.525, 5.438, 3.772], [1.74, 5.908, 5.425], [6.642, 9.496, 10.544], [5.154, 1.933, 1.192], [0.989, 2.765, 9.24], [6.06, 7.394, 5.648], [4.699, 4.454, 5.588], [6.243, 7.416, 2.364], [0.778, 9.562, 9.24], [9.185, 3.792, 8.812], [4.505, 9.836, 1.375], [1.789, 8.581, 1.165], [2.227, 4.667, 7.941], [2.351, 0.671, 0.19], [10.283, 10.044, 1.227], [8.498, 8.85, 2.598], [8.539, 5.939, 5.803], [6.786, 2.844, 9.372], [8.084, 1.041, 5.313], [7.707, 5.921, 8.314], [8.673, 0.681, 8.094], [3.622, 7.584, 7.051], [7.093, 5.914, 0.224], [10.316, 5.88, 8.471], [9.404, 1.718, 10.482], [1.959, 7.416, 9.276], [0.602, 7.397, 3.351], [4.431, 7.475, 10.453], [8.663, 3.513, 4.221], [9.427, 8.871, 5.644], [4.502, 9.838, 5.88], [2.05, 3.18, 0.917], [2.344, 5.984, 1.226], [7.356, 3.823, 1.857], [7.627, 0.818, 1.955], [0.798, 7.953, 7.208], [8.891, 6.109, 2.053], [9.944, 7.372, 10.516], [5.752, 9.93, 3.755], [7.214, 9.568, 6.5], [5.933, 2.123, 3.904], [8.896, 8.51, 8.302], [10.34, 1.067, 5.997], [6.225, 7.965, 8.171], [10.172, 4.388, 0.51], [4.528, 1.859, 6.117]]}}, "run_times": ["melt and quench on the learned potential PET-MAD-S 1.6 (with VASP's single points, to correct its pressure), 6 runs (101 to 103 atoms): 3,340 to 12,921 s each on 4 vCPUs (AMD EPYC).", "r²SCAN+rVV10 relaxation in VASP, 6 runs (101 to 103 atoms): 213 to 438 s each on 16 vCPUs (AMD EPYC, Intel Xeon).", "r²SCAN response to a field in VASP, 4 runs (101 to 103 atoms): 816 to 1,374 s each on 16 vCPUs (AMD EPYC, Intel Xeon).", "r²SCAN+rVV10 force constants in VASP, 4 runs (101 to 103 atoms): 492 to 740 s each on 16 vCPUs (AMD EPYC, Intel Xeon).", "r²SCAN+rVV10 elastic constants in VASP, 6 runs (101 to 103 atoms): 664 to 1,297 s each on 16 vCPUs (AMD EPYC, Intel Xeon).", "HSE06 levels in VASP, 4 runs (101 to 103 atoms): 119 to 224 s each on 16 vCPUs (AMD EPYC, Intel Xeon).", "r²SCAN optical spectrum in VASP, 4 runs (101 to 103 atoms): 470 to 726 s each on 16 vCPUs (AMD EPYC, Intel Xeon)."]}